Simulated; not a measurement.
{"formula": "Ba3Ti2O7", "space_group": "Fmm2", "property": "second-order optical susceptibility", "method": {"name": "r²SCAN perturbation theory to third order, for the electrons at low frequency with the ions held", "program": "The DFT code, with our own scripts for the figures over directions", "known_error": "In our tests on 17 crystals with gaps over 1.5 eV in r²SCAN, a main entry was typically 15% from the one measured with infrared light and at worst 3 times it, in NaNO₂, and small entries were far rougher."}, "notes": ["The response has local fields but no excitons, and keeps r²SCAN's own gap, which is about 2.8 eV on its k-mesh, though a mesh can miss the band edges.", "d is half of χ⁽²⁾, in Voigt's notation with x, y and z along a, b and c. Symmetry, and Kleinman's at low frequency, gives the entries that aren't listed, and all change sign in the inverted crystal.", "A powder's d is Kurtz and Perry's root mean square over orientations, which ignores phase matching. The largest d is a size, without its sign.", "Miller's ratio is the powder's d over the cube of the mean linear susceptibility.", "The remaining notes are on the crystal's structure and ground state.", "The gap in r²SCAN is typically 20 to 30% too narrow, by our tests."], "caution": "Some of these results are doubtful; see the notes after them.", "values": {"powder_d_pm_per_V": 6.7, "largest_d_with_pump_and_harmonic_polarised_alike_pm_per_V": 10.9, "light_polarised_for_that_d": "along c", "d_pm_per_V": {"d33": 10.9, "d32": 5.06, "d31": 2.02}, "refractive_indices_for_light_polarised": {"along a": 2.23, "along b": 2.209, "along c": 2.183}, "miller_ratio_pm_per_V": 0.115}, "structure": {"cell": {"a": 5.697, "b": 21.234, "c": 5.714}, "sites": [["Ba", "4a", 0, 0, 0], ["Ba", "8c", 0, 0.1835, 0.0013], ["Ti", "8c", 0, 0.0949, 0.4881], ["O", "4a", 0, 0, 0.515], ["O", "8c", 0, 0.1861, 0.5145], ["O", "16e", 0.2449, 0.0945, 0.266]], "relaxed_in": "r²SCAN", "starting_structure": "a calculated one from the Materials Project"}, "ground_state": {"method": "r²SCAN", "program": "dft", "energy_above_hull_meV_per_atom": 5, "magnetic_order": "none"}, "notes_on_the_results": {"notes": ["The k-points, the basis and the real-space grids leave an error of up to about 5% of the largest entry of χ⁽²⁾. That is the program's own bound, whose part from the k-points was 2 to 25 times the true error in our tests."]}, "run_times": {"this_property": ["r²SCAN DFPT Raman tensors and χ⁽²⁾ with their ground state (12 atoms, 64 k-points, 128-point k-mesh for the field's response in a reduced basis): 5.5 min on 16 vCPUs (AMD EPYC)."]}}